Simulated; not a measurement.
{"formula": "W8Fe", "space_group": "I4/mmm", "property": "Bader charges", "method": {"name": "r²SCAN, with Bader's analysis of the density", "program": "our DFT code", "known_error": "In our tests on over 100 crystals, our DFT code's and VASP's mean charges of an element differed by 0.01 e in the median, and by about 0.3 e at most, in perchlorates, where our DFT code's match a calculation with all the electrons."}, "notes": ["A Bader charge is not an oxidation state: in a salt it's usually smaller, and in an alloy it also counts how the atoms share the space.", "Our own script averages the atoms' charges, and gives any maximum of the density on a bond between two like atoms of a non-metal or metalloid to those atoms.", "Electrons between the atoms, as in an electride, count as an atom's unless the density has a maximum there.", "The values leave out spin–orbit coupling.", "The remaining notes are on the crystal's structure and ground state.", "r²SCAN puts the magnetic metals Cr, Fe and Co too low in energy beside many of their compounds, so one that has been made can seem unstable, most of all where that element is among its competing phases.", "r²SCAN can give a metal moments that are too large, or that the real one lacks, and can choose the wrong order."], "values": {"mean_charges_e": {"W": 0.0, "Fe": 0.01}, "mean_basin_volumes_Å3": {"W": 16.0, "Fe": 11.9}}, "structure": {"cell": {"a": 9.413, "c": 3.154}, "sites": [["W", "8h", 0.3353, 0.3353, 0], ["W", "8i", 0.3308, 0, 0], ["Fe", "2a", 0, 0, 0]], "relaxed_in": "r²SCAN", "starting_structure": "a calculated one from the Alexandria database"}, "ground_state": {"method": "r²SCAN", "program": "our DFT code", "energy_above_hull_meV_per_atom": 92, "magnetic_order": "antiferromagnetic"}, "run_times": {"this_property": ["Our DFT code, r²SCAN single point with Bader charges (18 atoms, 324 k-points, spin-polarised): 1.7 min on 16 vCPUs (Intel Xeon)."]}}